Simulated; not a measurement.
{"formula": "CeZrSe4", "space_group": "C2/m", "property": "band gap", "method": {"name": "HSE06, without phonons or spin–orbit coupling, but for the values that name the coupling", "program": "dft", "known_error": "In our three tests on gaps that end in an empty f level, HSE06 without spin–orbit coupling lay 0 to 1.1 eV above the measured optical gap."}, "notes": ["HSE06's band edges were sought on its k-mesh, at points where the ground state's bands lie at or near their edges, and where its own levels pointed to a narrower gap. So a place that symmetry doesn't fix is usually taken from those bands, and is only rough.", "Coordinates of k are in the reciprocal axes of the conventional cell.", "The remaining notes are on the crystal's structure and ground state.", "r²SCAN leaves the 4f electron of trivalent Ce at the Fermi level, which can make an insulator a metal. A partly filled 4f shell has several states in r²SCAN, and a calculation can end in one that is up to 0.1 eV per atom above the lowest."], "caution": "The crystal's structure or ground state is in some doubt; see the notes after the results.", "values": {"band_gap_eV": 1.53, "gap_type": "indirect", "valence_top_at": "near k = (0.2, 0.01, −0.3)", "conduction_bottom_at": "near k = (0, 0.42, 0.5)", "least_direct_gap_eV": 1.74, "least_direct_gap_at": "near k = (0.22, 0, −0.34)", "band_gap_with_spin_orbit_eV": 1.46}, "structure": {"cell": {"a": 12.551, "b": 3.994, "c": 6.986, "beta": 101.09}, "sites": [["Ce", "2a", 0, 0, 0], ["Zr", "2d", 0, 0.5, 0.5], ["Se", "4i", 0.1219, 0, 0.3885], ["Se", "4i", 0.3749, 0, 0.1433]], "relaxed_in": "r²SCAN+rVV10", "starting_structure": "a calculated one from the Alexandria database"}, "ground_state": {"method": "r²SCAN+rVV10", "program": "dft", "energy_above_hull_meV_per_atom": 130, "band_gap_eV": 0.73, "magnetic_order": "none"}, "notes_on_the_results": {"notes": ["The gap with spin–orbit coupling is HSE06's, less the 0.07 eV that the coupling takes from the gap in r²SCAN on this structure.", "The remaining notes are on the crystal's structure and ground state.", "Its Ce comes out tetravalent, with no moment, which is doubtful in a compound without N, O, F or Cl: in our tests Ce was trivalent in all 30 such compounds that had a gap and a measured structure, though most of their formulas ask for that. So the real crystal, if it exists, may have moments on Ce, and then a narrower gap or none, whatever the method's usual error."]}, "run_times": {"this_property": ["HSE06 single point with band energies (6 atoms, 96 k-points, bands at 6 k-points): 48 min on 16 vCPUs (Intel Xeon).", "r²SCAN single point, 2 runs (6 atoms): 6 s (60 k-points) and 18 s (240 k-points) on 4 vCPUs (Intel Xeon).", "r²SCAN single point with band energies (6 atoms, 128 k-points, bands at 227 k-points): 8 s on 16 vCPUs (Intel Xeon).", "r²SCAN single point with band energies, 2 runs (6 atoms, 128 k-points): 19 s (bands at 31 k-points) and 20 s (bands at 30 k-points) on 4 vCPUs (Intel Xeon).", "r²SCAN+SOC single point with band energies (6 atoms, 96 k-points, with a search for the band edges over many further k-points): 11 s on 16 vCPUs (Intel Xeon).", "Together these used 13 vCPU-hours.", "Of these, the runs added for a study of the band edges with spin–orbit coupling (methods run: r²SCAN, r²SCAN+SOC) used 9.3 vCPU-minutes.", "A calculation may also rest on runs that weren't added for it."]}}